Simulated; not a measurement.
{"formula": "Ni2O(BO3)", "space_group": "Pnma", "property": "electric field gradients and quadrupole couplings", "method": {"name": "r²SCAN+U (U = 2.4 eV on Ni)", "program": "our DFT code", "known_error": "In our tests on 74 crystals, none a known magnet or with a U, 83 quadrupole couplings lay typically 10% from the measured ones, but small ones can be far off, and in four salts with nearly degenerate d orbitals Fe's Mössbauer splittings were mostly 1.6 to 3 times too large."}, "notes": ["The gradients are for atoms at rest. Vzz is the tensor's principal value of largest size. A coupling is the size of eQVzz/h, for the isotope's tabulated quadrupole moment Q (Stone, IAEA, INDC(NDS)-0833, 2021). A site's number counts its element's sites in the structure's order.", "The gradients are those of the magnetic state, whose order, uneven filling of the orbitals or slight distortion can give a site a gradient or an asymmetry that the structure's symmetry forbids. Where it makes a site's atoms differ, the largest is given. An NQR line leaves out the hyperfine field of that order, which would split it.", "The remaining notes are on the crystal's structure and ground state.", "In our tests on oxides of divalent Mn or Ni, the gap in r²SCAN with a U was mostly too narrow, by up to 1.8 eV.", "r²SCAN+U can choose the wrong magnetic order, or give one to a crystal that really has none."], "caution": "Some of these results are doubtful; see the notes after them.", "values": {"sites": {"Ni1": {"Vzz_1e21_V_per_m2": -1.03, "asymmetry": 0.51, "isotope": "61Ni", "quadrupole_coupling_size_MHz": 4.03, "highest_NQR_line_MHz": 2.1}, "Ni2": {"Vzz_1e21_V_per_m2": -2.11, "asymmetry": 0.67, "isotope": "61Ni", "quadrupole_coupling_size_MHz": 8.27, "highest_NQR_line_MHz": 4.44}, "B": {"Vzz_1e21_V_per_m2": 2.86, "asymmetry": 0.25, "Vzz_axis": "along b", "isotope": "11B", "quadrupole_coupling_size_MHz": 2.81, "highest_NQR_line_MHz": 1.42}, "O1": {"Vzz_1e21_V_per_m2": -7.69, "asymmetry": 0.47, "isotope": "17O", "quadrupole_coupling_size_MHz": 4.76, "highest_NQR_line_MHz": 1.37}, "O2": {"Vzz_1e21_V_per_m2": -9.69, "asymmetry": 0.15, "isotope": "17O", "quadrupole_coupling_size_MHz": 6.0, "highest_NQR_line_MHz": 1.79}, "O3": {"Vzz_1e21_V_per_m2": -5.62, "asymmetry": 0.74, "isotope": "17O", "quadrupole_coupling_size_MHz": 3.48, "highest_NQR_line_MHz": 0.961}, "O4": {"Vzz_1e21_V_per_m2": 3.64, "asymmetry": 0.3, "isotope": "17O", "quadrupole_coupling_size_MHz": 2.25, "highest_NQR_line_MHz": 0.664}}}, "structure": {"cell": {"a": 9.103, "b": 3.056, "c": 9.162}, "sites": [["Ni", "4c", 0.1116, 0.25, 0.1951], ["Ni", "4c", 0.1217, 0.25, 0.5631], ["B", "4c", 0.1581, 0.25, 0.8735], ["O", "4c", 0.0125, 0.25, 0.3877], ["O", "4c", 0.0108, 0.25, 0.8706], ["O", "4c", 0.2355, 0.25, 0.004], ["O", "4c", 0.2367, 0.25, 0.7434]], "relaxed_in": "r²SCAN+U (U = 2.4 eV on Ni)", "starting_structure": "a calculated one from the Alexandria database"}, "ground_state": {"method": "r²SCAN+U", "program": "our DFT code", "energy_above_hull_meV_per_atom": 10, "magnetic_order": "antiferromagnetic"}, "notes_on_the_results": {"notes": ["By Löwdin's projections, B's p orbital along the axis of Vzz holds 0.52 electrons, and the two across it 0.64 each on average. These counts move charge from anions to cations, so they compare only between sites with like neighbours, and to about 0.03 electron. In our tests an imbalance of under 0.2 electron followed the gradient poorly.", "The gradient at Ni1 and Ni2 is less sure than the known error says. In our repeats of gradients over 0.3 × 10²¹ V/m² that passed our other checks, our DFT code's and VASP's sizes differed by over a quarter at 17 of 48 sites of Ni and 12 of 44 of Ir, against 4% of all others.", "The remaining notes are on the crystal's structure and ground state.", "The pattern of the opposed spins is in doubt, since the order that was lowest in rougher runs seems to lack a change of structure by which the ground state gained.", "In its magnetic order, a distortion strains the crystal by up to 2.0% and shifts atoms by up to 0.08 Å, which is averaged out in the structure that is given.", "The electrons with a U may settle in several states, and this is the lowest that a search found in this cell."]}, "run_times": {"this_property": ["Our DFT code, r²SCAN+U single point with electric field gradients (56 atoms, 200 k-points, spin-polarised): 7.1 min on 16 vCPUs (AMD EPYC).", "Our DFT code, r²SCAN+U single point (56 atoms, 200 k-points, spin-polarised): 7.7 min on 16 vCPUs (AMD EPYC).", "Together these used 4.0 vCPU-hours."]}}